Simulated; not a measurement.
{"material": "LaScO₃/PbTiO₃ on KNbO₃(001)", "family": "junctions of perovskite oxides", "design": {"substrate": "KNbO3", "face": "001", "first": "LaScO3", "second": "PbTiO3"}, "junction": "LaScO₃/PbTiO₃ on KNbO₃(001)", "structure": "perovskite", "substrate": "KNbO₃", "face": "(001)", "method": {"program": "dft", "version": "0.2.0 for most permittivities and relaxations of superlattices", "settings": "PAW at 520 eV. Each layer is relaxed in r²SCAN as a strained bulk crystal. Its band edges are those of a dielectric-dependent hybrid, which is PBE0 with its share of exact exchange set once to the inverse of the layer's electronic permittivity in r²SCAN. r²SCAN adds the shifts from a finer k-mesh and from spin–orbit coupling. The potentials at the atoms of an r²SCAN superlattice line up the two layers, whose middles are held while the interfaces relax, and the barriers are the mean of its two interfaces'."}, "check_against_measurements": {"summary": "The barrier for holes was compared with five measured junctions (Schafranek et al., 2011; Treske et al., 2015; Baniecki et al., 2017; Kim et al., 2019; Hoffmann et al., 2026), which are too few for a verdict. Two of the five are photoemission values that their authors think 0.3 and 0.4 eV too small, and two more junctions were left out since laboratories disagree. Its mean error was 0.58 eV in a value, more than the measured values' mean size of 0.34 eV, and 0.43 eV in a change between two junctions, which beats predicting no change (0.73 eV) only through one of the five. Two barriers calculated as 1.1 eV were measured as 0.16 and 0.30 eV, and one calculated as −0.54 eV as 0.15 eV. HSE06, which hadn't been chosen beforehand, did better on the same five, with 0.37 eV in a value and 0.16 eV in a change. The barrier for electrons did worse than predicting no change, with a mean error of 1.2 eV on six junctions, whose values were derived from valence offsets and gaps, or from tunnelling fits that their authors call underestimates (Kim et al., 2017 and 2019; Cho et al., 2021). Alloys and the gaps are unchecked.", "properties": {"barrier for holes": {"bar": "missed, with too few cases, an error in a change of 0.43 eV, against a bar of 0.35 and 0.73 for predicting no change, and an error in a value of 0.58 eV, against a bar of 0.17", "least_change_taken_as_resolved": "0.75 eV"}}, "failed": {"barrier for electrons": "an error in a change of 0.83 eV, against a bar of 0.13 and 0.27 for predicting no change"}}, "warnings": "An alloy is one small ordered cell, the interfaces are undoped, and the atoms don't vibrate. Whether a layer could be grown, or would relax its strain, separate or take another structure, is untested. Each bulk layer keeps a centre of inversion, so a ferroelectric is calculated unpolarised. The superlattice's free planes can polarise. In five junctions with a titanate, barring their moves in the plane changed the r²SCAN line-up by up to 0.05 eV. Relaxed in the DFT code's r²SCAN, eleven alloys' lattice constants lay from 0.1% below to 0.8% above the interpolated ones, so an alloy's strains can be out by that much. Two B cations in equal amounts are in rock-salt order, whose gap may be far from a random alloy's. The layers share an AO plane at one interface and a BO₂ plane at the other, and the barriers are the mean of the two. Those planes leave no charge even where the cations' valences differ, so any electron gas is left out.", "definitions": "The barrier for electrons is the second layer's conduction edge less the first's, and that for holes is the first's valence edge less the second's. Of the four methods, the last is the result, and the only one that the check against measurements speaks of. The substrate only sets the lattice in the plane. Strain is positive under tension, against a lattice that in an alloy is interpolated linearly between calculated ones.", "barriers_from_the_first_layer_into_the_second_eV": {"r²SCAN": {"electrons": -2.241, "holes": -0.48}, "HSE06": {"electrons": -2.449, "holes": -0.789}, "dielectric-dependent hybrid": {"electrons": -2.702, "holes": -1.109}, "that hybrid with spin–orbit coupling": {"electrons": -2.744, "holes": -1.094}}, "calculated_alignment": "straddling (type I)", "layers": [{"material": "LaScO₃", "is_an_ordered_model_of_an_alloy": false, "strains_along_the_cell_vectors_in_the_plane_percent": [-1.41, -1.41], "principal_strains_in_the_plane_percent": [-1.41, -1.41], "strain_along_the_growth_percent": 1.09, "mean_bonds_A": {"Sc–O": 2.091}, "mean_B_O_B_angles_degrees": {"in the plane": 148.7, "across the plane": 149.5}, "electronic_permittivity_r2scan": 4.65, "share_of_exact_exchange": 0.215, "orbitals_of_the_edges_r2scan": {"valence": {"O 2p": 0.959, "La 5p": 0.011, "La 5d": 0.019, "La 4f": 0.006}, "conduction": {"O 2p": 0.025, "Sc 3d": 0.631, "La 5d": 0.106, "La 4f": 0.237}}, "gap_eV": {"r²SCAN": 4.476, "HSE06": 5.811, "dielectric-dependent hybrid": 6.198, "that hybrid with spin–orbit coupling": 6.197}, "structure_before_relaxing_A": {"symbols": ["O", "O", "O", "O", "O", "O", "O", "O", "O", "O", "O", "O", "Sc", "Sc", "Sc", "Sc", "La", "La", "La", "La"], "cell": [[5.652, 0.0, 0.0], [0.0, 5.652, 0.0], [0.0, 0.0, 8.176511]], "positions": [[1.2717, 1.5543, -0.20443], [4.0977, 1.2717, 0.20443], [1.5543, 4.3803, -0.20443], [4.3803, 4.0977, 0.20443], [0.282576, 0.0, 2.044128], [2.543424, 2.826, 2.044128], [1.2717, 1.5543, 4.292686], [4.0977, 1.2717, 3.883826], [1.5543, 4.3803, 4.292686], [4.3803, 4.0977, 3.883826], [-0.282576, 0.0, 6.132384], [3.108576, 2.826, 6.132384], [0.0, 0.0, 0.0], [2.826, 2.826, 0.0], [0.0, 0.0, 4.088256], [2.826, 2.826, 4.088256], [2.826, 0.0, 2.044128], [0.0, 2.826, 2.044128], [2.826, 0.0, 6.132384], [0.0, 2.826, 6.132384]]}, "structure_after_relaxing_A": {"symbols": ["O", "O", "O", "O", "O", "O", "O", "O", "O", "O", "O", "O", "Sc", "Sc", "Sc", "Sc", "La", "La", "La", "La"], "cell": [[5.652, 0.0, 0.0], [0.0, 5.652, 0.0], [0.0, 0.0, 8.195259]], "positions": [[1.158103, 1.67205, 7.769536], [3.984103, 1.15395, 0.425723], [1.667897, 4.49805, 7.769536], [4.493897, 3.97995, 0.425723], [0.537649, 0.154077, 2.048815], [2.288351, 2.980077, 2.048815], [1.158103, 1.67205, 4.523353], [3.984103, 1.15395, 3.671907], [1.667897, 4.49805, 4.523353], [4.493897, 3.97995, 3.671907], [5.114351, -0.154077, 6.146444], [3.363649, 2.671923, 6.146444], [-0.0, 0.0, -0.0], [2.826, 2.826, -0.0], [0.0, 0.0, 4.09763], [2.826, 2.826, 4.09763], [2.88535, -0.21777, 2.048815], [-0.05935, 2.60823, 2.048815], [2.76665, 0.21777, 6.146444], [0.05935, 3.04377, 6.146444]]}}, {"material": "PbTiO₃", "is_an_ordered_model_of_an_alloy": false, "strains_along_the_cell_vectors_in_the_plane_percent": [1.58, 1.58], "principal_strains_in_the_plane_percent": [1.58, 1.58], "strain_along_the_growth_percent": -1.33, "mean_bonds_A": {"Ti–O": 1.983}, "mean_B_O_B_angles_degrees": {"in the plane": 173.4, "across the plane": 171.2}, "electronic_permittivity_r2scan": 7.62, "share_of_exact_exchange": 0.131, "orbitals_of_the_edges_r2scan": {"valence": {"O 2p": 0.74, "Pb 6s": 0.258}, "conduction": {"Ti 3d": 0.997}}, "gap_eV": {"r²SCAN": 1.754, "HSE06": 2.573, "dielectric-dependent hybrid": 2.387, "that hybrid with spin–orbit coupling": 2.359}, "structure_before_relaxing_A": {"symbols": ["O", "O", "O", "O", "O", "O", "O", "O", "O", "O", "O", "O", "Ti", "Ti", "Ti", "Ti", "Pb", "Pb", "Pb", "Pb"], "cell": [[5.652, 0.0, 0.0], [0.0, 5.652, 0.0], [0.0, 0.0, 7.795259]], "positions": [[1.2717, 1.5543, -0.194874], [4.0977, 1.2717, 0.194874], [1.5543, 4.3803, -0.194874], [4.3803, 4.0977, 0.194874], [0.282611, 0.0, 1.948815], [2.543389, 2.826, 1.948815], [1.2717, 1.5543, 4.092503], [4.0977, 1.2717, 3.702756], [1.5543, 4.3803, 4.092503], [4.3803, 4.0977, 3.702756], [-0.282611, 0.0, 5.846444], [3.108611, 2.826, 5.846444], [0.0, 0.0, 0.0], [2.826, 2.826, 0.0], [0.0, 0.0, 3.897629], [2.826, 2.826, 3.897629], [2.826, 0.0, 1.948815], [0.0, 2.826, 1.948815], [2.826, 0.0, 5.846444], [0.0, 2.826, 5.846444]]}, "structure_after_relaxing_A": {"symbols": ["O", "O", "O", "O", "O", "O", "O", "O", "O", "O", "O", "O", "Ti", "Ti", "Ti", "Ti", "Pb", "Pb", "Pb", "Pb"], "cell": [[5.652, 0.0, 0.0], [0.0, 5.652, 0.0], [0.0, 0.0, 7.764643]], "positions": [[1.412213, 1.413779, 7.649883], [4.238213, 1.412221, 0.11476], [1.413787, 4.239779, 7.649883], [4.239787, 4.238221, 0.11476], [0.149241, -1.6e-05, 1.941161], [2.676759, 2.825984, 1.941161], [1.412213, 1.413779, 3.997082], [4.238213, 1.412221, 3.767561], [1.413787, 4.239779, 3.997082], [4.239787, 4.238221, 3.767561], [5.502759, 1.6e-05, 5.823482], [2.975241, 2.826016, 5.823482], [-0.0, -0.0, -0.0], [2.826, 2.826, -0.0], [0.0, -0.0, 3.882322], [2.826, 2.826, 3.882322], [2.847763, 0.00017, 1.941161], [-0.021763, 2.82617, 1.941161], [2.804237, -0.00017, 5.823482], [0.021763, 2.82583, 5.823482]]}}], "superlattice": {"thicknesses_A": {"LaScO₃": 22.5, "PbTiO₃": 25.2}, "atoms_held": [1, 3, 6, 8, 11, 14, 17, 20, 23, 26, 29, 31, 34, 36, 39, 42, 45, 48, 51, 53, 56, 59, 63, 66, 70, 73, 76, 79, 82, 85, 89, 92, 95, 98, 102, 105, 108, 111, 115, 118], "structure_before_relaxing_A": {"symbols": ["O", "O", "O", "O", "O", "O", "O", "O", "O", "O", "O", "O", "O", "O", "O", "O", "O", "O", "O", "O", "O", "O", "O", "O", "O", "O", "O", "O", "O", "O", "O", "O", "O", "Sc", "Sc", "Sc", "Sc", "Sc", "Sc", "Sc", "Sc", "Sc", "Sc", "Sc", "La", "La", "La", "La", "La", "La", "La", "La", "La", "La", "La", "O", "O", "O", "O", "O", "O", "O", "O", "O", "O", "O", "O", "O", "O", "O", "O", "O", "O", "O", "O", "O", "O", "O", "O", "O", "O", "O", "O", "O", "O", "O", "O", "O", "O", "O", "O", "O", "O", "O", "Ti", "Ti", "Ti", "Ti", "Ti", "Ti", "Ti", "Ti", "Ti", "Ti", "Ti", "Ti", "Ti", "Pb", "Pb", "Pb", "Pb", "Pb", "Pb", "Pb", "Pb", "Pb", "Pb", "Pb", "Pb", "Pb"], "cell": [[5.652, 0.0, 0.0], [0.0, 5.652, 0.0], [0.0, 0.0, 47.772052]], "positions": [[1.158103, 1.67205, 47.346329], [1.158103, 1.67205, 7.769536], [1.158103, 1.67205, 15.964795], [3.984103, 1.15395, 8.620982], [3.984103, 1.15395, 16.816241], [1.667897, 4.49805, 47.346329], [1.667897, 4.49805, 7.769536], [1.667897, 4.49805, 15.964795], [4.493897, 3.97995, 8.620982], [4.493897, 3.97995, 16.816241], [0.537649, 0.154077, 2.048815], [0.537649, 0.154077, 10.244074], [0.537649, 0.154077, 18.439333], [2.288351, 2.980077, 2.048815], [2.288351, 2.980077, 10.244074], [2.288351, 2.980077, 18.439333], [1.158103, 1.67205, 4.523353], [1.158103, 1.67205, 12.718612], [1.158103, 1.67205, 20.913871], [3.984103, 1.15395, 3.671907], [3.984103, 1.15395, 11.867166], [3.984103, 1.15395, 20.062425], [1.667897, 4.49805, 4.523353], [1.667897, 4.49805, 12.718612], [1.667897, 4.49805, 20.913871], [4.493897, 3.97995, 3.671907], [4.493897, 3.97995, 11.867166], [4.493897, 3.97995, 20.062425], [5.114351, 5.497923, 6.146444], [5.114351, 5.497923, 14.341703], [3.363649, 2.671923, 6.146444], [3.363649, 2.671923, 14.341703], [3.363649, 2.671923, 22.536962], [-0.0, -0.0, -0.0], [-0.0, -0.0, 8.195259], [-0.0, -0.0, 16.390518], [2.826, 2.826, 8.195259], [2.826, 2.826, 16.390518], [-0.0, -0.0, 4.09763], [-0.0, -0.0, 12.292889], [-0.0, -0.0, 20.488148], [2.826, 2.826, 4.09763], [2.826, 2.826, 12.292889], [2.826, 2.826, 20.488148], [2.88535, 5.43423, 2.048815], [2.88535, 5.43423, 10.244074], [2.88535, 5.43423, 18.439333], [5.59265, 2.60823, 2.048815], [5.59265, 2.60823, 10.244074], [5.59265, 2.60823, 18.439333], [2.76665, 0.21777, 6.146444], [2.76665, 0.21777, 14.341703], [0.05935, 3.04377, 6.146444], [0.05935, 3.04377, 14.341703], [0.05935, 3.04377, 22.536962], [1.412213, 1.413779, 24.363363], [1.412213, 1.413779, 32.128006], [1.412213, 1.413779, 39.892649], [4.238213, 1.412221, 24.592883], [4.238213, 1.412221, 32.357526], [4.238213, 1.412221, 40.122169], [4.238213, 1.412221, 0.11476], [1.413787, 4.239779, 24.363363], [1.413787, 4.239779, 32.128006], [1.413787, 4.239779, 39.892649], [4.239787, 4.238221, 24.592883], [4.239787, 4.238221, 32.357526], [4.239787, 4.238221, 40.122169], [4.239787, 4.238221, 0.11476], [0.149241, 5.651984, 26.419284], [0.149241, 5.651984, 34.183927], [0.149241, 5.651984, 41.94857], [2.676759, 2.825984, 26.419284], [2.676759, 2.825984, 34.183927], [2.676759, 2.825984, 41.94857], [1.412213, 1.413779, 28.475205], [1.412213, 1.413779, 36.239848], [1.412213, 1.413779, 44.004491], [4.238213, 1.412221, 28.245684], [4.238213, 1.412221, 36.010327], [4.238213, 1.412221, 43.77497], [1.413787, 4.239779, 28.475205], [1.413787, 4.239779, 36.239848], [1.413787, 4.239779, 44.004491], [4.239787, 4.238221, 28.245684], [4.239787, 4.238221, 36.010327], [4.239787, 4.238221, 43.77497], [5.502759, 1.6e-05, 22.536962], [5.502759, 1.6e-05, 30.301605], [5.502759, 1.6e-05, 38.066248], [5.502759, 1.6e-05, 45.830891], [2.975241, 2.826016, 30.301605], [2.975241, 2.826016, 38.066248], [2.975241, 2.826016, 45.830891], [-0.0, -0.0, 24.478123], [-0.0, -0.0, 32.242766], [-0.0, -0.0, 40.007409], [2.826, 2.826, 24.478123], [2.826, 2.826, 32.242766], [2.826, 2.826, 40.007409], [2.826, 2.826, -0.0], [-0.0, -0.0, 28.360445], [-0.0, -0.0, 36.125088], [-0.0, -0.0, 43.889731], [2.826, 2.826, 28.360445], [2.826, 2.826, 36.125088], [2.826, 2.826, 43.889731], [2.847763, 0.00017, 26.419284], [2.847763, 0.00017, 34.183927], [2.847763, 0.00017, 41.94857], [5.630237, 2.82617, 26.419284], [5.630237, 2.82617, 34.183927], [5.630237, 2.82617, 41.94857], [2.804237, 5.65183, 22.536962], [2.804237, 5.65183, 30.301605], [2.804237, 5.65183, 38.066248], [2.804237, 5.65183, 45.830891], [0.021763, 2.82583, 30.301605], [0.021763, 2.82583, 38.066248], [0.021763, 2.82583, 45.830891]]}, "structure_after_relaxing_A": {"symbols": ["O", "O", "O", "O", "O", "O", "O", "O", "O", "O", "O", "O", "O", "O", "O", "O", "O", "O", "O", "O", "O", "O", "O", "O", "O", "O", "O", "O", "O", "O", "O", "O", "O", "Sc", "Sc", "Sc", "Sc", "Sc", "Sc", "Sc", "Sc", "Sc", "Sc", "Sc", "La", "La", "La", "La", "La", "La", "La", "La", "La", "La", "La", "O", "O", "O", "O", "O", "O", "O", "O", "O", "O", "O", "O", "O", "O", "O", "O", "O", "O", "O", "O", "O", "O", "O", "O", "O", "O", "O", "O", "O", "O", "O", "O", "O", "O", "O", "O", "O", "O", "O", "Ti", "Ti", "Ti", "Ti", "Ti", "Ti", "Ti", "Ti", "Ti", "Ti", "Ti", "Ti", "Ti", "Pb", "Pb", "Pb", "Pb", "Pb", "Pb", "Pb", "Pb", "Pb", "Pb", "Pb", "Pb", "Pb"], "cell": [[5.652, 0.0, 0.0], [0.0, 5.652, 0.0], [0.0, 0.0, 47.772052]], "positions": [[1.286382, 1.64228, 47.718425], [1.158103, 1.67205, 7.769536], [1.153175, 1.66929, 15.952282], [3.984103, 1.15395, 8.620982], [3.971097, 1.144157, 16.79937], [1.660819, 4.387862, 47.728788], [1.667897, 4.49805, 7.769536], [1.665582, 4.498488, 15.97002], [4.493897, 3.97995, 8.620982], [4.488006, 3.977548, 16.822568], [0.46215, 0.126382, 2.10192], [0.537649, 0.154077, 10.244074], [0.505728, 0.159098, 18.420846], [2.367316, 2.91239, 2.058239], [2.288351, 2.980077, 10.244074], [2.30466, 2.942832, 18.420884], [1.13897, 1.68909, 4.514147], [1.158103, 1.67205, 12.718612], [1.033249, 1.760306, 20.82573], [3.959017, 1.136612, 3.713344], [3.984103, 1.15395, 11.867166], [3.964029, 1.142331, 20.057982], [1.681816, 4.511957, 4.493092], [1.667897, 4.49805, 12.718612], [1.685088, 4.51775, 20.689747], [4.504523, 3.960005, 3.713386], [4.493897, 3.97995, 11.867166], [4.506163, 3.937818, 20.165236], [5.113345, 5.495285, 6.160885], [5.114351, 5.497923, 14.341703], [3.357374, 2.671676, 6.155398], [3.363649, 2.671923, 14.341703], [3.182088, 2.891469, 22.557511], [0.004329, -0.080071, 0.078666], [0.0, 0.0, 8.195259], [-0.01295, 0.00219, 16.38167], [2.826, 2.826, 8.195259], [2.825232, 2.817769, 16.38322], [-0.021566, 0.002139, 4.121912], [0.0, 0.0, 12.292889], [-0.000872, -0.011235, 20.448202], [2.837714, 2.823389, 4.123354], [2.826, 2.826, 12.292889], [2.775213, 2.783287, 20.45791], [2.839837, 5.452308, 2.06005], [2.88535, 5.43423, 10.244074], [2.857055, 5.417285, 18.429483], [5.601632, 2.628623, 2.063425], [5.59265, 2.60823, 10.244074], [5.583037, 2.610165, 18.45809], [2.764472, 0.215911, 6.148651], [2.76665, 0.21777, 14.341703], [0.055202, 3.043105, 6.153314], [0.05935, 3.04377, 14.341703], [-0.056325, 2.947907, 22.529114], [1.447693, 1.487493, 24.245631], [1.412213, 1.413779, 32.128006], [1.41278, 1.497572, 39.900055], [4.360514, 1.484045, 24.520709], [4.238213, 1.412221, 32.357526], [4.243409, 1.480453, 40.101223], [4.056897, 1.336377, 0.457584], [1.4722, 4.230659, 24.27793], [1.413787, 4.239779, 32.128006], [1.421102, 4.323452, 39.902312], [4.329663, 4.248484, 24.62844], [4.239787, 4.238221, 32.357526], [4.240376, 4.305037, 40.099962], [4.322647, 4.062577, 0.490738], [0.239854, 5.680979, 26.412394], [0.149241, 5.651984, 34.183927], [0.146396, 5.777201, 41.950286], [2.840556, 2.788858, 26.402534], [2.676759, 2.825984, 34.183927], [2.694331, 2.949418, 41.960107], [1.517709, 1.399078, 28.446539], [1.412213, 1.413779, 36.239848], [1.419066, 1.521657, 44.006288], [4.329689, 1.428599, 28.289499], [4.238213, 1.412221, 36.010327], [4.261813, 1.506711, 43.780465], [1.511223, 4.252318, 28.42059], [1.413787, 4.239779, 36.239848], [1.436845, 4.337269, 44.022031], [4.325588, 4.242296, 28.260888], [4.239787, 4.238221, 36.010327], [4.23073, 4.315716, 43.79827], [5.46333, -0.131703, 22.560214], [5.627863, -0.014523, 30.294936], [5.502759, 1.6e-05, 38.066248], [5.484382, 0.148985, 45.79047], [3.023274, 2.834376, 30.300556], [2.975241, 2.826016, 38.066248], [3.036358, 2.913132, 45.888058], [-0.15386, 0.041148, 24.445868], [0.0, 0.0, 32.242766], [-0.012423, -0.135793, 40.008151], [2.722265, 2.848997, 24.423787], [2.826, 2.826, 32.242766], [2.84168, 2.69144, 40.009525], [2.773226, 2.757141, 0.0989], [-0.143192, 0.023487, 28.340341], [0.0, 0.0, 36.125088], [-0.023745, -0.156163, 43.908827], [2.689157, 2.83967, 28.353789], [2.826, 2.826, 36.125088], [2.854689, 2.675606, 43.916166], [2.598714, 0.046644, 26.448367], [2.847763, 0.00017, 34.183927], [2.794363, -0.271218, 41.948703], [5.393781, 2.877784, 26.418942], [5.630237, 2.82617, 34.183927], [5.680536, 2.555427, 41.942248], [2.69931, 5.658154, 22.42317], [2.622241, 5.669537, 30.32284], [2.804237, 5.65183, 38.066248], [2.772567, 5.394511, 45.826224], [-0.156226, 2.855409, 30.310734], [0.021763, 2.82583, 38.066248], [0.015886, 2.575316, 45.800396]]}}, "run_times": ["r²SCAN relaxation of a strained layer in the DFT code, 4 runs (20 atoms): 24 to 48 s each on 16 vCPUs (AMD EPYC).", "r²SCAN bands and permittivity of a strained layer in the DFT code, 2 runs (20 atoms): 57 to 100 s each on 16 vCPUs (AMD EPYC, Intel Xeon).", "r²SCAN, HSE06, dielectric-dependent hybrid and spin–orbit levels of a strained layer in the DFT code, 2 runs (20 atoms): 101 to 157 s each on 16 vCPUs (AMD EPYC).", "r²SCAN relaxation of the superlattice (120 atoms): 374 s on 16 vCPUs (Intel Xeon)."]}